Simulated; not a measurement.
{"series": "HCOOH* → COOH* + H* on Rh(111)", "what_changes": "the layer that covers the face", "about": "These values are gathered from the members' own records, and the series may have further members that aren't given here. A pair of members is compared in the methods that have both. The methods disagree on it if two put it in opposite orders, each by more than any stated margin, and it's otherwise too close to tell if one is within that margin. Signs are counted likewise. A percentage is null where the mean size is within the margin. Agreement between methods doesn't show that they're right.", "quantities": [{"quantity": "the top above the free molecule, in eV", "methods_and_checks": ["Plane-wave PAW DFT. rev-vdW-DF2 made the structures and vibrations, from starts that learned potentials proposed, and r²SCAN+rVV10, optB88-vdW and RPBE are single points on those structures. optB88-vdW is close kin to rev-vdW-DF2, so their agreement shows little. RPBE has no dispersion, so it binds large fragments too weakly, to the slab and to each other. A star marks what is adsorbed. Energies are electronic, with no zero-point energy unless they say so. PET-MAD ran with D3 dispersion. A covered cell keeps its whole layer, and no barrier to getting through that is counted. Against 15 barriers of small molecules on Ru, Rh, Ir and NiAl, derived from measurements (three are those of functionals that match molecular beams, one of them RPBE), the mean absolute error was 0.41 eV (46% of the mean size) in rev-vdW-DF2, 0.50 (55%) in r²SCAN+rVV10, 0.35 (39%) in optB88-vdW and 0.16 (18%) in RPBE. On average rev-vdW-DF2 put the 7 from the gas 0.56 eV (77%) too low, the 5 splittings on the surface 0.29 eV (31%) too low and the 3 recombinations 0.28 eV (22%) too high. In rev-vdW-DF2, 29 differences between them of over 0.2 eV (0.87 on average) were 58% off, and 86% had the right sign. So rev-vdW-DF2 missed our pass mark (0.2 eV and 25%, with differences under 50% off and 85% right in sign). RPBE met it. Trends between faces are barely tested. No measured case had a halogen, a precursor or a large ligand, or was on Mo or a silicide. That check is of clean faces. Among spectators only two values were checked, water's binding among O on Ru and CO's barrier to burning among O on Rh (with 0.44 of a layer, against the measured 0.5), and the mean absolute error was 0.18 eV (20% of the mean size) in rev-vdW-DF2, 0.33 (37%) in r²SCAN+rVV10, 0.18 (21%) in optB88-vdW and 0.27 (30%) in RPBE. These are too few for a pass."], "members": [{"member": "none", "note": "The saddle's mode hardly changes the reacting C–H distance, so it's mainly another motion, such as a turn, a slide or an approach to the slab.", "rev-vdW-DF2": -0.28, "r²SCAN+rVV10": -0.53, "optB88-vdW": -0.28, "RPBE": 0.53}, {"member": "(Cp)*, 2 in the cell, or 1.3 a nm² (Cp is cyclopentadienyl, C5H5)", "note": "Its own record lists doubts.", "rev-vdW-DF2": -0.36, "r²SCAN+rVV10": -0.62, "optB88-vdW": -0.37, "RPBE": 0.58}, {"member": "acac*, 2 in the cell, or 1.3 a nm² (acac is acetylacetonate, C5H7O2)", "note": "Its own record lists doubts.", "rev-vdW-DF2": -0.34, "r²SCAN+rVV10": -0.63, "optB88-vdW": -0.3, "RPBE": 0.74}, {"member": "hfac*, 2 in the cell, or 1.3 a nm² (hfac is hexafluoroacetylacetonate, C5HO2F6)", "note": "Its own record lists doubts.", "rev-vdW-DF2": -0.42, "r²SCAN+rVV10": -0.67, "optB88-vdW": -0.43, "RPBE": 0.52}, {"member": "(Cp)*, 3 in the cell, or 1.9 a nm² (Cp is cyclopentadienyl, C5H5)", "note": "Its own record lists doubts.", "rev-vdW-DF2": -0.25, "r²SCAN+rVV10": -0.5, "optB88-vdW": -0.26, "RPBE": 0.64}, {"member": "(EtCp)*, 3 in the cell, or 1.9 a nm² (EtCp is ethylcyclopentadienyl, C7H9)", "note": "Its own record lists doubts.", "rev-vdW-DF2": -0.2, "r²SCAN+rVV10": -0.44, "optB88-vdW": -0.23, "RPBE": 0.81}, {"member": "(MeCp)*, 3 in the cell, or 1.9 a nm² (MeCp is methylcyclopentadienyl, C6H7)", "note": "Its own record lists doubts.", "rev-vdW-DF2": -0.25, "r²SCAN+rVV10": -0.48, "optB88-vdW": -0.28, "RPBE": 0.6}, {"member": "acac*, 3 in the cell, or 1.9 a nm² (acac is acetylacetonate, C5H7O2)", "note": "Its own record lists doubts.", "rev-vdW-DF2": -0.41, "r²SCAN+rVV10": -0.72, "optB88-vdW": -0.4, "RPBE": 0.78}, {"member": "Me-amd*, 4 in the cell, or 2.5 a nm² (Me-amd is N,N'-dimethylacetamidinate, C4H9N2)", "note": "Its own record lists doubts.", "rev-vdW-DF2": -0.48, "r²SCAN+rVV10": -0.75, "optB88-vdW": -0.52, "RPBE": 0.71}, {"member": "CH2CHCH2*, 3 in the cell, or 3.0 a nm²", "note": "Its own record lists doubts.", "rev-vdW-DF2": -0.27, "r²SCAN+rVV10": -0.56, "optB88-vdW": -0.28, "RPBE": 0.92}, {"member": "PF3*, 3 in the cell, or 3.0 a nm²", "note": "Its own record lists doubts.", "rev-vdW-DF2": -0.39, "r²SCAN+rVV10": -0.64, "optB88-vdW": -0.42, "RPBE": 0.55}, {"member": "CO*, 6 in the cell, or 6.0 a nm²", "note": "Its own record lists doubts.", "rev-vdW-DF2": -0.45, "r²SCAN+rVV10": -0.73, "optB88-vdW": -0.44, "RPBE": 0.56}, {"member": "Cl*, 6 in the cell, or 6.0 a nm²", "note": "Its own record lists doubts.", "rev-vdW-DF2": -0.17, "r²SCAN+rVV10": -0.41, "optB88-vdW": -0.18, "RPBE": 0.81}, {"member": "CO*, 10 in the cell, or 9.9 a nm²", "rev-vdW-DF2": 0.34, "r²SCAN+rVV10": 0.02, "optB88-vdW": 0.33, "RPBE": 1.66}, {"member": "F*, 10 in the cell, or 9.9 a nm²", "note": "Its own record lists doubts.", "rev-vdW-DF2": -0.36, "r²SCAN+rVV10": -0.59, "optB88-vdW": -0.32, "RPBE": 0.72}], "agreement": {"margin": 0.05, "all methods but RPBE": {"on_each_member's_sign": {"agree": 14, "disagree": 0, "too_close_to_tell": 1}, "on_each_pair's_order": {"agree": 69, "disagree": 0, "too_close_to_tell": 36}}, "all methods": {"on_each_member's_sign": {"agree": 0, "disagree": 14, "too_close_to_tell": 1}, "on_each_pair's_order": {"agree": 45, "disagree": 23, "too_close_to_tell": 37}}, "r²SCAN+rVV10 against rev-vdW-DF2": {"on_each_member's_sign": {"agree": 14, "disagree": 0, "too_close_to_tell": 1}, "on_each_pair's_order": {"agree": 78, "disagree": 0, "too_close_to_tell": 27}, "mean_difference": -0.264, "mean_absolute_difference_as_percent_of_the_mean_size": 79.7, "mean_absolute_difference_in_changes_between_members_as_percent_of_their_mean_size": 17.3}, "optB88-vdW against rev-vdW-DF2": {"on_each_member's_sign": {"agree": 15, "disagree": 0}, "on_each_pair's_order": {"agree": 72, "disagree": 0, "too_close_to_tell": 33}, "mean_difference": -0.006, "mean_absolute_difference_as_percent_of_the_mean_size": 5.8, "mean_absolute_difference_in_changes_between_members_as_percent_of_their_mean_size": 13.9}, "RPBE against rev-vdW-DF2": {"on_each_member's_sign": {"agree": 1, "disagree": 14}, "on_each_pair's_order": {"agree": 51, "disagree": 17, "too_close_to_tell": 37}, "mean_difference": 1.03, "mean_absolute_difference_as_percent_of_the_mean_size": 310.3, "mean_absolute_difference_in_changes_between_members_as_percent_of_their_mean_size": 89.8}}}]}